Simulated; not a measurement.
{"formula": "Rb2PdI2Cl4", "space_group": "I4/mmm", "property": "orbital make-up of the electronic states", "method": {"name": "r²SCAN+rVV10, with Löwdin's projections of the states", "program": "our DFT code", "known_error": "In our tests on 61 crystals, our DFT code and VASP agreed within 0.05 eV on a centre and 1 point on a share nine times in ten, but another choice of orbitals often changes a share by 10 to 60% of itself, and typically moves a centre by 0.1 eV, or by 0.3 for an early metal's d and 0.7 for a metal's p."}, "notes": ["Our DFT code projects the states on free atoms' orbitals, made orthogonal by Löwdin's method, and our own script averages over energy, so counts and shares are approximate.", "A shell's centre is the mean energy of the middle 80% of its filled states, over all its element's atoms, and its marks are the means around their 10% and 90% points. Its count includes its share of the bonds, so a formally empty shell has one too.", "Energies are from the valence-band top, and states are counted down to −12 eV, or −17 for Rb 4p, I 5p and Cl 3p. A shell may have gaps between its marks, so its centre is a mean and needn't be a level. Weight in a distant band can pull a mark far out, and the centre too.", "The shares of the highest filled and the lowest empty state are means over any states that are degenerate with them. Those within 0.3 eV can differ, since a flatter band nearby can outweigh that state.", "The rest of the states lies in shells that aren't named, such as most elements' outer s, or in no orbital, as between the atoms. Most metals' empty p shells aren't projected on, so their neighbours' counts and shares take in part of that weight.", "These states are calculated without spin–orbit coupling, which would split I 5p and Rb 4p.", "The remaining notes are on the crystal's structure and ground state.", "With spin–orbit coupling a gap in r²SCAN+rVV10 is usually too narrow, so it needn't be nearer the real one than the gap without."], "caution": "The crystal's structure or ground state is in some doubt; see the notes after the results.", "structure": {"cell": {"a": 7.926, "c": 8.731}, "sites": [["Rb", "4d", 0, 0.5, 0.25], ["Pd", "2a", 0, 0, 0], ["I", "4e", 0, 0, 0.337], ["Cl", "8h", 0.2063, 0.2063, 0]], "relaxed_in": "r²SCAN+rVV10", "starting_structure": "a calculated one from the Open Quantum Materials Database"}, "values": {"filled_shells": {"Rb 4p": {"electrons_per_atom": 6.0, "centre_eV": -9.9, "lower_mark_eV": -10.0, "upper_mark_eV": -9.9}, "Pd 4d": {"electrons_per_atom": 8.6, "centre_eV": -2.74, "lower_mark_eV": -4.8, "upper_mark_eV": -0.8}, "I 5p": {"electrons_per_atom": 5.1, "centre_eV": -1.66, "lower_mark_eV": -4.4, "upper_mark_eV": -0.3}, "Cl 3p": {"electrons_per_atom": 5.5, "centre_eV": -2.44, "lower_mark_eV": -4.5, "upper_mark_eV": -1.0}}, "shares_within_0.3_eV_of_the_valence_band_top_percent": {"I 5p": 65, "Cl 3p": 24, "Pd 4d": 9, "the rest": 2}, "shares_within_0.3_eV_of_the_conduction_band_bottom_percent": {"I 5p": 82, "Cl 3p": 9, "Pd 4d": 3, "the rest": 6}, "shares_of_the_highest_filled_state_percent": {"I 5p": 72, "Cl 3p": 27, "Pd 4d": 1}, "shares_of_the_lowest_empty_state_percent": {"I 5p": 87, "Cl 3p": 6, "the rest": 7}}, "ground_state": {"method": "r²SCAN+rVV10", "program": "our DFT code", "energy_above_hull_meV_per_atom": 4, "magnetic_order": "none"}, "notes_on_the_results": {"notes": ["The highest energy at which Rb 4p holds most of the states is −9.81 eV, and the next band begins 4.75 eV above that.", "The remaining notes are on the crystal's structure and ground state.", "In our tests on compounds of Rh, Ir, Pd, Pt or Au with oxygen or a halogen, so narrow a gap in r²SCAN+rVV10 was typically 45 to 65% narrower than HSE06's, which may itself be too wide."]}, "run_times": {"this_property": ["Our DFT code, r²SCAN+rVV10 single point with density of states (9 atoms, 5×5×5 k-mesh, 10×10×10 k-mesh for the density of states): 22 s on 16 vCPUs (Intel Xeon)."]}}